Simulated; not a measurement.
{"formula": "Sr2Pt3GaAl4", "space_group": "P-4m2", "property": "plasma frequency and Fermi velocity", "method": {"name": "r²SCAN", "program": "The DFT code and BoltzTraP2 26.3.1", "known_error": "In our tests on 28 metals, its plasma frequencies missed the measured ones by 13% in the median and were mostly too high, most of all in the magnets Fe and FeSn, at 1.7 and 2.6 times the measured."}, "notes": ["BoltzTraP2 interpolated the bands from 1650 irreducible k-points. The sums over the Fermi surface are at 300 K, without spin–orbit coupling. The plasma frequency is Drude's, unscreened. All electrons are taken to have one mean free path λ, which isn't calculated. Correlations that make electrons heavier are left out."], "structure": {"cell": {"a": 4.343, "c": 10.582}, "sites": [["Sr", "2g", 0, 0.5, 0.2471], ["Pt", "1a", 0, 0, 0], ["Pt", "2g", 0, 0.5, 0.6259], ["Ga", "1b", 0.5, 0.5, 0], ["Al", "1c", 0.5, 0.5, 0.5], ["Al", "1d", 0, 0, 0.5], ["Al", "2g", 0, 0.5, 0.8681]], "relaxed_in": "r²SCAN", "starting_structure": "a calculated one from the Alexandria database"}, "values": {"plasma_frequency_eV": 4.8, "rms_fermi_velocity_1e5_m_per_s": 5.97, "resistivity_times_mean_free_path_1e-16_ohm_m2": 13.3, "lowest_plasma_frequency_eV": 2.9, "highest_plasma_frequency_eV": 5.5, "resistivity_times_mean_free_path_along_best_axis_1e-16_ohm_m2": 10.1, "resistivity_times_mean_free_path_along_worst_axis_1e-16_ohm_m2": 36.5}, "ground_state": {"method": "r²SCAN", "program": "dft", "energy_above_hull_meV_per_atom": 59, "magnetic_order": "none"}, "notes_on_the_results": {"notes": ["The plasma frequency is 5.50 eV in the ab plane and 2.90 along c, with a root mean square of 4.80. On their own k-mesh, these sums have 0.49 states per eV and atom at the Fermi level.", "The resistivity times λ is 10.1 × 10⁻¹⁶ Ω m² in the ab plane and 36.5 along c, with a harmonic mean of 13.3."]}, "run_times": {"this_property": ["r²SCAN single point with band energies (10 atoms, 256 k-points, bands at 50 k-points): 29 s on 4 vCPUs (AMD EPYC).", "r²SCAN single point with band energies, 9 runs (10 atoms, 256 k-points): from 11 s (bands at 115 k-points) to 31 s (bands at 660 k-points) on 16 vCPUs (AMD EPYC), summing to 2.9 min.", "BoltzTraP2, band interpolation and Boltzmann transport, 5 runs (10 atoms, 8 bands): from 6 s (50 irreducible k-points) to 31 s (1,650 irreducible k-points) on 4 vCPUs (AMD EPYC), summing to 64 s.", "Together these used 53 vCPU-minutes."]}}